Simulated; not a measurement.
{"formula": "Fe2C2N3H3F5", "space_group": "C2/c", "property": "lattice thermal conductivity", "of": {"temperature_K": 600}, "method": {"name": "the phonons' Boltzmann equation with three-phonon, four-phonon and isotope scattering but none by electrons or spins, and wave-like tunnelling between branches, on forces from r²SCAN", "program": "The DFT code, phono3py 4.13 and FourPhonon 1.3, with our own scripts for the force constants", "known_error": "In our tests near 300 K, some in PBEsol, crystals that were too anharmonic for this method or had imaginary modes came out at 0.3 to 4 times the measured value."}, "notes": ["The forces are those of the antiferromagnetic state that was calculated, at 0 K. Heat that the spins carry is left out, and so is their scattering of phonons. That scattering would lower the lattice's part, above all where the spins are disordered. In r²SCAN the crystal has no gap, or one of under 0.1 eV. Heat that electrons carry, which is most of a good metal's, is left out, and so is their scattering of phonons. In our test, InAs, InSb and black phosphorus, whose calculated gaps are under 0.1 eV, came within 13% of their measured conductivities. Cu, TiC and θ-TaN came within 15% of the lattice's part in published calculations that have that scattering, but W was 4 times as high. Al was about 2 to 3.5 times as high as published even without it. TiN, HfN, TaC and NbC, which were checked for their high values, were 4 to 9 times as high as published lattice parts.", "An element's sites are numbered in the order in which the structure lists them.", "The supercells' electrons are smeared by 0.2 eV, which weakens any anomaly that comes from the Fermi surface.", "Wavevectors q are in the reciprocal axes of the conventional cell.", "The remaining notes are on the crystal's structure and ground state.", "Without a U, r²SCAN can turn an insulating oxide or halide with moments into a metal.", "r²SCAN can give a metal moments that are too large, or that the real one lacks, and can choose the wrong order."], "caution": "Some of these results are doubtful; see the notes after them.", "values": {"conductivity_W_per_m_K": null}, "structure": {"cell": {"a": 11.699, "b": 9.462, "c": 7.479, "beta": 129.09}, "sites": [["Fe", "4a", 0, 0, 0], ["Fe", "4c", 0.25, 0.25, 0], ["C", "8f", 0.1177, 0.4552, 0.3818], ["N", "4e", 0, 0.3695, 0.25], ["N", "8f", 0.0755, 0.4122, 0.8345], ["H", "4e", 0, 0.2613, 0.25], ["H", "8f", 0.2294, 0.4193, 0.5071], ["F", "4e", 0, 0.076, 0.25], ["F", "8f", 0.1503, 0.139, 0.7091], ["F", "8f", 0.1522, 0.1386, 0.0878]], "relaxed_in": "r²SCAN", "starting_structure": "a measured one from the Crystallography Open Database"}, "ground_state": {"method": "r²SCAN", "program": "dft", "energy_above_hull_meV_per_atom": 98, "magnetic_order": "antiferromagnetic"}, "notes_on_the_results": {"notes": ["The conductivity isn't settled, since the calculation gives its phonons a mean width of 38.7% of their frequencies, counting none as over 100%, which is too wide for the method, whose limit is 8%. That width may be the method's error, since the crystal has stiff bonds, with phonons up to 3323 cm⁻¹, and where such bonds swing, as in a molecular ion, this method can overstate four-phonon scattering. Without four-phonon scattering, whose calculated rates are unsure once they are so high, the mean width would be 6.5%. The fitted force constants give no imaginary phonon.", "The solution itself came to 1.45 W/(m K), as a mean over directions. That and the figures below may be far off, and count as no values. In our tests, crystals that were too anharmonic mostly came out at 0.4 to 0.9 times their measured conductivities, but CuI at 4 times. The force constants were fitted to the forces in 70 randomly displaced supercells, without the long-range forces of Born charges, which need a gap.", "By direction, the solution came to 1.33 W/(m K) along a, 1.65 along b and 0.62 along c, and its principal values are 0.60, 1.65 and 2.08. The lowest lies 6° from c.", "The heat capacity is 3.01 MJ/(m³ K). In displacements as large as classical thermal motion's, the cubic forces are 19% of the harmonic ones. The strongest bonds set that figure, which says little of a loosely held atom. Over all the modes, most of which carry little heat, the phonons' widths are on average 38.7% of their frequencies, and would be 6.5% without four-phonon scattering. Four-phonon collisions make 35% of the scattering of those that carry the heat.", "Half of the heat is carried by phonons below 211 cm⁻¹, and nine tenths below 380, in a spectrum that reaches 3323 and whose widest gap runs from 1560 to 3291. Half is carried by free paths of over 0.36 nm, in modes that hold 3.2% of the heat capacity. Half is carried by phonons that are faster than 2.4 km/s, and half by those that live longer than 0.18 ps. These medians follow whichever modes still carry the heat, so more scattering can raise them. Those figures are of the mean over directions. In the worst one, half of the heat is carried by modes that hold 2.3% of the heat capacity, and the carriers' velocities have a median component that way of 1.6 km/s, and their lifetimes a median of 0.16 ps. In the best, those are 1.4%, 1.6 km/s and 0.19 ps.", "By frequency, in steps of 50 cm⁻¹ from zero, the shares of the heat are 32, 5, 3, 7, 12, 15, 11, 7 and 6%, with 2% above 450. By branch, counted from the lowest at each wavevector, the first 6 carry 1, 32, 1, 0, 0 and 0%, and the other 84 together 64%.", "These are the 8 modes with the largest shares of the heat on this mesh of 210 wavevectors, each with its number of equivalent wavevectors, its frequency, speed and lifetime, and their joint share: branch 2 at q = (0, 1/5, 0), ×2, 24 cm⁻¹, 3.4 km/s, 4.6 ps, 5.6%; branch 2 at q = (1/3, 0, −1/7), ×2, 30 cm⁻¹, 2.7 km/s, 4.2 ps, 5.1%; branch 2 at q = (1/3, 1/5, −1/7), ×4, 36 cm⁻¹, 3.0 km/s, 2.3 ps, 5.0%; branch 2 at q = (0, 0, 1/7), ×2, 25 cm⁻¹, 2.8 km/s, 4.3 ps, 4.5%; branch 2 at q = (1/3, 1/5, 0), ×4, 44 cm⁻¹, 2.8 km/s, 1.8 ps, 3.0%; branch 2 at q = (0, 1/5, 1/7), ×4, 33 cm⁻¹, 3.0 km/s, 1.1 ps, 2.2%; branch 2 at q = (1/3, 0, 0), ×2, 41 cm⁻¹, 2.8 km/s, 2.0 ps, 1.9%; branch 2 at q = (1/3, 0, −2/7), ×2, 37 cm⁻¹, 2.6 km/s, 2.4 ps, 1.8%. The modes nearest Γ also stand for the longer waves that the mesh misses, so their shares, and those of the lowest frequencies, depend on the mesh. The four-phonon rates are sampled at random, so the lifetime and share of a mode that is scattered mostly that way can be far off.", "It would be 23% higher without four-phonon scattering, the same with one isotope of each element, and the same by relaxation times, which treat every collision as resisting the flow. Tunnelling between modes gives 88% of it, or 1.3 W/(m K), which is left out of the shares of the heat above. In grains of 100 nm, whose walls scatter every phonon, it is 1.44 W/(m K), or 99% as much. That includes 1.3 W/(m K) of tunnelling, which was calculated again with the walls' scattering added to the modes' widths. Of the heat in those grains, tunnelling aside, half is carried below 220 cm⁻¹ and nine tenths below 382, and the lowest three branches carry 33%. With tunnelling, the conductivity within such a grain is 1.32 W/(m K) along a, 1.65 along b and 0.61 along c. Tunnelling isn't calculated again for the mean values without four-phonon scattering and with one isotope of each element, but is held at 1.3 W/(m K).", "By the fitted force constants, the lowest optical mode at Γ is 68 cm⁻¹, with 39% of its kinetic energy on C, 29% on F (15% on F2 and 15% on F3), 19% on N (19% on N2) and 13% on H (13% on H2); and the lowest mode of the waves that double the cell, at q = (1/2, 1/2, 1/2), is 35 cm⁻¹, with 33% of its kinetic energy on Fe (21% on Fe2 and 13% on Fe1), 31% on F (13% on F2 and 13% on F3), 17% on C and 14% on N (10% on N2). Under 40 cm⁻¹ the fit can be off by tens of cm⁻¹, and can hide a weak instability. A mode can be low because its atoms are heavy, so these shares needn't show which atom is held most loosely.", "At 600 K its phonons are strongly damped. Heat then also shifts their frequencies, which is left out, and can change the value by a third or more. The widths and the four-phonon share may be too high, and the conductivity too low, since the crystal has stiff bonds, with phonons up to 3323 cm⁻¹, and where such bonds swing, as in a molecular ion, this method can overstate four-phonon scattering. Hydrogen's zero-point motion is large, and its effect on the force constants is left out. In our test, r²SCAN gave LiH 1.5 times its measured conductivity, and NaH 3 times a pressed pellet's.", "In its harmonic spectrum, by frozen waves, a mode at Γ or on the zone's boundary is too soft, beside the calculation's noise, to be sure of its frequency or that it's real.", "The remaining notes are on the crystal's structure and ground state.", "The crystal's relaxation began in space group Imma with 30 atoms in the primitive cell, and didn't keep that symmetry.", "The ground state's Fermi level lies about 0.3 eV above a gap of about 1.5 eV, with 2 electrons between them for every 30 atoms."]}, "run_times": {"this_property": ["Drawing of randomly displaced supercells: 5 s on 4 vCPUs (AMD EPYC).", "r²SCAN single point, 74 runs (spin-polarised): from 67 s (90 atoms, 16 k-points) to 15 min (150 atoms, 36 k-points) on 16 vCPUs (AMD EPYC), summing to 4.9 h.", "phono3py and FourPhonon, phonon Boltzmann transport with three-phonon scattering and randomly sampled four-phonon processes, after a fit of force constants to given forces (30 atoms, 210 three-phonon q-points): 10 min on 16 vCPUs (AMD EPYC).", "Together these used 80 vCPU-hours."]}}